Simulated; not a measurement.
{"formula": "MgZr2Co2", "space_group": "P4/mbm", "property": "magnetic ground state among collinear orders", "method": {"name": "r²SCAN", "program": "dft", "known_error": "On metals of V to Ni other than oxides and halides in our tests, it told rightly whether a magnet has a net moment or is an antiferromagnet in 82 of 96, made strong magnets' net moments 14% too large on average, and gave moments to 13 of 22 that have no magnetic order. Its competing phases and elements may have used any of our builds. Put on one zero, their energies agreed within 0.13 meV per atom in nine of ten, but about one magnetic run in fifty ended in another state."}, "notes": ["The moments are spins alone, and a site's is that within a sphere whose radius is about 0.4 of its atom's shortest bond.", "r²SCAN puts the magnetic metals Cr, Fe and Co too low in energy beside many of their compounds, so one that has been made can seem unstable, most of all where that element is among its competing phases.", "Plain r²SCAN's moments in the antiferromagnetic metals that we tested were about right where the measured ones are large, but 1 to 2 μB too high where those are about 2 μB or less. Plain r²SCAN also gives moments, small or large, to many metals that have no magnetic order."], "caution": "Some of these results are doubtful; see the notes after them.", "structure": {"cell": {"a": 7.324, "c": 3.201}, "sites": [["Mg", "2a", 0, 0, 0], ["Zr", "4h", 0.1615, 0.6615, 0.5], ["Co", "4g", 0.3677, 0.8677, 0]], "relaxed_in": "r²SCAN", "starting_structure": "a calculated one from the Open Quantum Materials Database"}, "values": {"magnetic_order": "antiferromagnetic", "kind_of_order_is_decided_in_this_method": true, "net_moment_μB_per_formula_unit": 0.0, "list_of_orders": [{"order": "the ground state's order (spins opposed in none of the Co–Co pairs at 2.73 Å, none at 3.21 Å, all at 4.04 Å and none at 5.71 Å)", "energy_meV_per_magnetic_atom": -33}, {"order": "spins opposed in half of the Co–Co pairs at 2.73 Å, none at 3.21 Å, half at 4.04 Å and half at 5.71 Å", "energy_meV_per_magnetic_atom": -15.0}, {"order": "spins opposed in all of the Co–Co pairs at 2.73 Å, none at 3.21 Å, half at 4.04 Å and none at 5.71 Å", "energy_meV_per_magnetic_atom": -13.6}, {"order": "spins opposed in all of the Co–Co pairs at 2.73 Å, none at 3.21 Å, half at 4.04 Å and all at 5.71 Å", "energy_meV_per_magnetic_atom": -11.9}, {"order": "parallel spins", "energy_meV_per_magnetic_atom": 0}]}, "ground_state": {"method": "r²SCAN", "program": "dft", "energy_above_hull_meV_per_atom": 112}, "notes_on_the_results": {"notes": ["By their coarse meshes of k-points, the list's energies can be several meV off.", "Spins are parallel out to 3.20 Å, and opposed in all of the Co–Co pairs at 4.05 Å and in none at 4.21 Å. The spins form (100) layers 1.7 to 1.9 Å apart, two up and two down.", "This is the lowest state found from 12 collinear starts. The list's distances and energies, per Co, are from rougher runs with fewer k-points, on the structure relaxed from parallel spins. With the two compared states relaxed and with the full k-points, this state lies 36 meV per Co below parallel spins. The list leaves out further states, from −9.7 up."]}}